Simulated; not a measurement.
{"material": "amorphous Sc₀.₇La₀.₃O₁.₅ on 4H-SiC", "family": "amorphous insulators on GaN and silicon carbide", "design": {"channel": "4H-SiC", "host": "Sc", "guest": "La", "share": 0.3, "nitrogen": 0}, "what": "one cell of amorphous Sc₀.₇La₀.₃O₁.₅", "formula": "La12Sc28O60", "method": "Quenched from the melt with the learned potential PET-MAD, which also gave the vibrations, and relaxed with its cell in r²SCAN (our DFT code). The gap with vibrations is from one snapshot, so its difference from the gap at rest is noisy. A gap is at Γ. It passes over one filled level for every 20 anions, and up to as many empty ones that are spread over fewer than ten atoms. The optical permittivity is from r²SCAN in VASP.", "check_against_measurements": {"summary": "Barriers for holes were compared with 18 photoemission values from three groups, mostly of simple oxides on GaN. A change of insulator within one group's values was 0.63 eV off, against 1.03 eV for predicting no change, but among the metal oxides alone it was hardly better than predicting no change. Barriers for electrons failed the same check (1.6 eV off, no better than no change), and oxynitrides, the interface's own dipole and the other properties are unchecked.", "properties": {"barrier for holes": {"bar": "missed, with an error in a change of 0.63 eV, where 0.5 was allowed and predicting no change gives 1.03", "least_change_taken_as_resolved": "0.65 eV"}}, "failed": {"barrier for electrons": "an error in a change of 1.63 eV, against a bar of 0.50 and 1.60 for predicting no change"}}, "known_limit": "Against 12 measured cases on GaN and SiC, ten of this method's conduction edges were within about 0.8 eV, as often high as low. MgO's was about 3 eV too low, and that of an oxide of Al and Ti 1.5 eV too high. So a change in the barrier for electrons between insulators was no better than predicting none.", "caveats": ["By our own rule, a cell is partly crystallised if its cations' strongest Bragg peak is over half a perfect crystal's. Glassy ones have 0.15 to 0.4 of it, and some lie between.", "The hybrid's gaps of these glasses can miss those of real films by about 2 eV either way. Silica's is 9.9 eV against a measured 8.9 (Afanas'ev and Stesmans, 2000), and MgO's barriers on GaN are 2.3 eV for holes and 0.1 for electrons, against a measured 1.2 and 2.8 (Supardan and colleagues, 2019)."], "quench_ps": 14.1, "partly_crystallised": false, "gap_ev": {"r2scan": 4.107, "hse06": 5.154, "dielectric_dependent_pbe0": 5.802, "dielectric_dependent_pbe0_with_vibrations": 5.716}, "cations": {"La": {"anions_around": 6.917, "median_bond_angstrom": 2.471}, "Sc": {"anions_around": 5.5, "median_bond_angstrom": 2.089}}, "largest_force_left_ev_angstrom": 0.019, "structure_from_learned_potential": {"lattice_angstrom": [[11.269, 0.0, 0.0], [0.0, 11.269, 0.0], [0.0, 0.0, 11.269]], "sites_fractional": [["La", 0.6278, 0.3061, 0.5107], ["O", 0.0015, 0.9706, 0.9132], ["O", 0.539, 0.5661, 0.8702], ["Sc", 0.9445, 0.4705, 0.5227], ["La", 0.7634, 0.5131, 0.7812], ["Sc", 0.5384, 0.7317, 0.8206], ["Sc", 0.953, 0.619, 0.9985], ["Sc", 0.0735, 0.5982, 0.7394], ["O", 0.9466, 0.7903, 0.0702], ["O", 0.6647, 0.7459, 0.4377], ["O", 0.3738, 0.8334, 0.4941], ["Sc", 0.6167, 0.5675, 0.0423], ["O", 0.9329, 0.3047, 0.6284], ["Sc", 0.6456, 0.0134, 0.7253], ["O", 0.226, 0.4291, 0.037], ["Sc", 0.3629, 0.2034, 0.7266], ["Sc", 0.2496, 0.0739, 0.1382], ["O", 0.3833, 0.1949, 0.1925], ["La", 0.1318, 0.5476, 0.2317], ["Sc", 0.2751, 0.8364, 0.3408], ["O", 0.6282, 0.7573, 0.0757], ["O", 0.1133, 0.4731, 0.6049], ["Sc", 0.1069, 0.8313, 0.9722], ["O", 0.3935, 0.7622, 0.9576], ["Sc", 0.112, 0.0974, 0.8581], ["La", 0.4123, 0.4955, 0.6953], ["O", 0.2369, 0.5368, 0.8164], ["O", 0.6144, 0.3862, 0.7044], ["Sc", 0.4328, 0.0032, 0.5038], ["La", 0.8072, 0.4649, 0.2796], ["La", 0.7878, 0.878, 0.9647], ["O", 0.2585, 0.115, 0.9627], ["Sc", 0.4625, 0.7997, 0.1218], ["O", 0.5787, 0.9293, 0.5833], ["La", 0.3389, 0.2802, 0.38], ["La", 0.39, 0.9671, 0.8918], ["O", 0.9027, 0.5889, 0.6579], ["Sc", 0.8643, 0.1595, 0.7115], ["O", 0.2012, 0.9013, 0.8141], ["O", 0.5269, 0.3769, 0.3434], ["Sc", 0.1302, 0.3782, 0.8995], ["O", 0.9214, 0.6268, 0.4253], ["O", 0.0971, 0.1449, 0.2048], ["O", 0.9494, 0.5145, 0.1395], ["O", 0.1309, 0.7322, 0.3249], ["Sc", 0.4923, 0.0527, 0.2472], ["Sc", 0.4651, 0.5451, 0.3133], ["O", 0.3401, 0.0096, 0.3325], ["O", 0.4235, 0.9741, 0.0957], ["O", 0.0108, 0.4035, 0.3655], ["O", 0.0181, 0.2342, 0.923], ["O", 0.8157, 0.9658, 0.7652], ["Sc", 0.6904, 0.7618, 0.2579], ["O", 0.3978, 0.3014, 0.5862], ["O", 0.3057, 0.4554, 0.2959], ["Sc", 0.3009, 0.6002, 0.9737], ["La", 0.4125, 0.3485, 0.0643], ["O", 0.1756, 0.9126, 0.1236], ["O", 0.1218, 0.7373, 0.6328], ["O", 0.6348, 0.3699, 0.0059], ["O", 0.5898, 0.9083, 0.2686], ["O", 0.5947, 0.8982, 0.8558], ["O", 0.3307, 0.0333, 0.6469], ["O", 0.1433, 0.208, 0.4688], ["O", 0.9395, 0.0714, 0.4003], ["O", 0.8208, 0.0322, 0.0909], ["Sc", 0.5955, 0.285, 0.8466], ["O", 0.5431, 0.1184, 0.4118], ["La", 0.7396, 0.9761, 0.4398], ["La", 0.846, 0.224, 0.0374], ["O", 0.7668, 0.4555, 0.4877], ["Sc", 0.2625, 0.8448, 0.6465], ["O", 0.9947, 0.4896, 0.8698], ["Sc", 0.9985, 0.2304, 0.3241], ["O", 0.4407, 0.551, 0.0955], ["O", 0.0282, 0.0669, 0.6841], ["O", 0.4164, 0.3302, 0.8486], ["Sc", 0.793, 0.6874, 0.5451], ["O", 0.8343, 0.8501, 0.3035], ["O", 0.1482, 0.6609, 0.0321], ["Sc", 0.9745, 0.8846, 0.7364], ["O", 0.6559, 0.6796, 0.6778], ["O", 0.7328, 0.1286, 0.5992], ["O", 0.1526, 0.9059, 0.4796], ["O", 0.5171, 0.1256, 0.7898], ["Sc", 0.5208, 0.736, 0.5461], ["O", 0.4079, 0.7377, 0.7032], ["O", 0.7766, 0.6117, 0.9569], ["La", 0.9792, 0.9486, 0.2059], ["O", 0.4647, 0.5748, 0.4974], ["O", 0.1919, 0.2546, 0.7643], ["Sc", 0.1082, 0.3019, 0.6176], ["O", 0.8446, 0.2657, 0.2417], ["O", 0.8964, 0.8395, 0.5639], ["O", 0.7563, 0.2008, 0.8454], ["Sc", 0.0375, 0.7566, 0.4741], ["O", 0.6427, 0.5832, 0.2311], ["O", 0.9919, 0.7394, 0.8415], ["Sc", 0.0726, 0.0521, 0.5116], ["O", 0.3902, 0.7243, 0.2641]]}, "structure_after_r2scan": {"lattice_angstrom": [[10.875, -0.018, -0.075], [-0.018, 11.34, -0.232], [-0.075, -0.232, 11.43]], "sites_fractional": [["La", 0.6521, 0.2961, 0.52], ["O", 0.0278, 0.9959, 0.9838], ["O", 0.5029, 0.5689, 0.8733], ["Sc", 0.9606, 0.474, 0.518], ["La", 0.7837, 0.4891, 0.7755], ["Sc", 0.537, 0.7228, 0.809], ["Sc", 0.9523, 0.6195, 0.9994], ["Sc", 0.0756, 0.6146, 0.7344], ["O", 0.9465, 0.7873, 0.0768], ["O", 0.6479, 0.7228, 0.4296], ["O", 0.3469, 0.8428, 0.4969], ["Sc", 0.6121, 0.5671, 0.0365], ["O", 0.9577, 0.3076, 0.6233], ["Sc", 0.655, 0.011, 0.7271], ["O", 0.2139, 0.4278, 0.0261], ["Sc", 0.3621, 0.2036, 0.7314], ["Sc", 0.2609, 0.0646, 0.1486], ["O", 0.4046, 0.1882, 0.1932], ["La", 0.1365, 0.5359, 0.2197], ["Sc", 0.2607, 0.8356, 0.3296], ["O", 0.625, 0.7588, 0.0866], ["O", 0.1304, 0.4896, 0.5976], ["Sc", 0.1149, 0.8323, 0.9816], ["O", 0.3763, 0.767, 0.9541], ["Sc", 0.1219, 0.0846, 0.8695], ["La", 0.4077, 0.4988, 0.6801], ["O", 0.2314, 0.5309, 0.8069], ["O", 0.5989, 0.3819, 0.7011], ["Sc", 0.4263, 0.0043, 0.5027], ["La", 0.8006, 0.456, 0.2781], ["La", 0.786, 0.8639, 0.9657], ["O", 0.2718, 0.1182, 0.9757], ["Sc", 0.4474, 0.7793, 0.1199], ["O", 0.5737, 0.9277, 0.5828], ["La", 0.3584, 0.2771, 0.3772], ["La", 0.4072, 0.9694, 0.9064], ["O", 0.908, 0.5925, 0.6563], ["Sc", 0.8911, 0.178, 0.7255], ["O", 0.2035, 0.9135, 0.8294], ["O", 0.5518, 0.3853, 0.36], ["Sc", 0.1267, 0.3794, 0.881], ["O", 0.907, 0.6158, 0.4196], ["O", 0.1061, 0.1441, 0.2054], ["O", 0.9366, 0.5179, 0.1339], ["O", 0.1368, 0.7031, 0.3348], ["Sc", 0.5099, 0.0466, 0.253], ["Sc", 0.4729, 0.5479, 0.3156], ["O", 0.3466, 0.0103, 0.3313], ["O", 0.4382, 0.962, 0.106], ["O", 0.0196, 0.4054, 0.3599], ["O", 0.0111, 0.2287, 0.8949], ["O", 0.8262, 0.9863, 0.7967], ["Sc", 0.6973, 0.7586, 0.2633], ["O", 0.3553, 0.3064, 0.5925], ["O", 0.3238, 0.4381, 0.2699], ["Sc", 0.3087, 0.5957, 0.9591], ["La", 0.4008, 0.3458, 0.07], ["O", 0.1934, 0.8951, 0.1531], ["O", 0.1008, 0.77, 0.6255], ["O", 0.6163, 0.3824, 0.0127], ["O", 0.6189, 0.9173, 0.2954], ["O", 0.5991, 0.8874, 0.8452], ["O", 0.323, 0.0368, 0.6457], ["O", 0.1522, 0.2087, 0.459], ["O", 0.9271, 0.0929, 0.4055], ["O", 0.7974, 0.0193, 0.0975], ["Sc", 0.5916, 0.2955, 0.8513], ["O", 0.5398, 0.1287, 0.4236], ["La", 0.7481, 0.9699, 0.4546], ["La", 0.86, 0.1944, 0.0314], ["O", 0.771, 0.459, 0.5072], ["Sc", 0.2593, 0.8559, 0.6593], ["O", 0.9916, 0.4988, 0.8585], ["Sc", 0.0056, 0.232, 0.3223], ["O", 0.4313, 0.5704, 0.0955], ["O", 0.0305, 0.0441, 0.6809], ["O", 0.4074, 0.3266, 0.856], ["Sc", 0.7705, 0.6588, 0.5426], ["O", 0.8606, 0.8318, 0.326], ["O", 0.1464, 0.659, 0.0248], ["Sc", 0.9615, 0.876, 0.7163], ["O", 0.6318, 0.6602, 0.6674], ["O", 0.7469, 0.1254, 0.6174], ["O", 0.1057, 0.9196, 0.4136], ["O", 0.5303, 0.1263, 0.799], ["Sc", 0.4984, 0.7386, 0.536], ["O", 0.3954, 0.7428, 0.6993], ["O", 0.7666, 0.619, 0.9372], ["La", 0.9802, 0.9525, 0.2095], ["O", 0.4365, 0.5785, 0.4905], ["O", 0.1875, 0.2469, 0.7571], ["Sc", 0.1474, 0.3166, 0.6039], ["O", 0.8542, 0.2642, 0.224], ["O", 0.8615, 0.8279, 0.5718], ["O", 0.7758, 0.2644, 0.8398], ["Sc", 0.0058, 0.765, 0.4427], ["O", 0.6458, 0.5799, 0.2218], ["O", 0.992, 0.7571, 0.8449], ["Sc", 0.0719, 0.0606, 0.5077], ["O", 0.4038, 0.7286, 0.2791]]}, "run_times": ["r²SCAN and HSE06 on the channel's crystal in our DFT code (8 atoms): 8 s on 16 vCPUs (Intel Xeon).", "melt, quench and vibrations of the glass with PET-MAD, 6 runs (100 atoms): 1,862 to 2,457 s each on 4 vCPUs (AMD EPYC).", "r²SCAN relaxation of the glass in our DFT code, 6 runs (100 atoms): 125 to 607 s each on 16 vCPUs (AMD EPYC, Intel Xeon).", "levels of the glass in our DFT code, once with HSE06 and twice with dielectric-dependent PBE0, 6 runs (100 atoms): 281 to 528 s each on 16 vCPUs (AMD EPYC).", "melt and quench of the insulator on the channel with PET-MAD, 10 runs (280 atoms): 699 to 2,310 s each on 16 vCPUs (AMD EPYC, Intel Xeon).", "r²SCAN relaxation of the stack in our DFT code, 10 runs (376 atoms): 178 to 380 s each on 16 vCPUs (AMD EPYC, Intel Xeon)."]}